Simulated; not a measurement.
{"formula": "CaWO4", "space_group": "I4_1/a", "property": "the band gap in the modified Becke–Johnson potential, a semilocal stand-in for a hybrid", "method": {"name": "the mBJ potential, starting from the crystal as relaxed in r²SCAN", "program": "VASP 6.6.1", "run_in": "mBJ", "in_general": "Tran and Blaha's potential (2009) is made for gaps. It is self-consistent on the ground state's structure and magnetic order, without spin–orbit coupling. In our tests against measured gaps, it erred by 0.2 eV without bias for 29 common s–p semiconductors, where r²SCAN was 0.55 too low. mBJ averaged 0.7 too low for wide-gap insulators, 0.4 for empty d shells and 1.3 for copper(I). Open d shells can be far off. VASP gives the potential and its levels, and our own scripts find the band edges.", "caveats": ["The authors of mBJ fitted its two parameters to the measured band gaps of 23 solids, and this crystal may have been among them."]}, "values": {"band_gap_in_mBJ_in_eV": 5.21, "excess_of_the_least_direct_gap_over_the_band_gap_in_mBJ_in_eV": 0}, "structure": {"origin_choice": 2, "cell": {"a": 5.241, "c": 11.345}, "sites": [["Ca", "4a", 0, 0.25, 0.125], ["W", "4b", 0, 0.25, 0.625], ["O", "16f", 0.1539, 0.0086, 0.7109]], "relaxed_in": "r²SCAN", "starting_structure": "a measured one from the Crystallography Open Database"}, "notes_on_the_results": {"notes": ["Band gap in mBJ, by VASP, on the structure that r²SCAN gave: 5.21 eV, direct, at Γ.", "The potential's strength c, which follows from the cell's mean of |∇ρ|/ρ, is 1.44. Becke and Johnson's own potential has c = 1.", "Band gap in r²SCAN itself, by our DFT code in the ground state: 4.60 eV, direct, at Γ."]}, "run_times": {"this_calculation": ["VASP, mBJ ground state and band-edge search, with its SCF unconverged (12 atoms, 75 k-points): 4.1 min on 16 vCPUs (AMD EPYC).", "VASP, mBJ ground state and band-edge search (12 atoms, 75 k-points): 64 s on 16 vCPUs (Intel Xeon).", "Together these used 83 vCPU-minutes."]}}